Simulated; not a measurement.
{"formula": "TaV2Se2S4", "space_group": "P3m1", "property": "orbital make-up of the electronic states", "method": {"name": "r²SCAN+rVV10, with Löwdin's projections of the states", "program": "our DFT code", "known_error": "In our tests on 61 crystals, our DFT code and VASP agreed within 0.05 eV on a centre and 1 point on a share nine times in ten, but another choice of orbitals often changes a share by 10 to 60% of itself, and typically moves a centre by 0.1 eV, or by 0.3 for an early metal's d and 0.7 for a metal's p."}, "notes": ["Our DFT code projects the states on free atoms' orbitals, made orthogonal by Löwdin's method, and our own script averages over energy, so counts and shares are approximate.", "A shell's centre is the mean energy of the middle 80% of its filled states, over all its element's atoms, and its marks are the means around their 10% and 90% points. Its count includes its share of the bonds, so a formally empty shell has one too.", "Energies are from the Fermi level, and states are counted down to −17 eV. A shell may have gaps between its marks, so its centre is a mean and needn't be a level. Weight in a distant band can pull a mark far out, and the centre too.", "Densities of states are of both spins, and are converged to about 5%, except beside narrow peaks and in dips. Those at the Fermi level are averaged over about 0.1 eV, so beside a steep edge they take in its tail.", "The rest of the states lies in shells that aren't named, such as most elements' outer s, or in no orbital, as between the atoms. Most metals' empty p shells aren't projected on, so their neighbours' counts and shares take in part of that weight.", "These states are calculated without spin–orbit coupling, which would split Se 4p and Ta 5d.", "The remaining notes are on the crystal's structure and ground state.", "Without a U, r²SCAN+rVV10 can turn an insulating sulfide or selenide with moments into a metal, as r²SCAN did GaV₄S₈ in our tests, though most such metals had no gap in HSE06 either.", "r²SCAN+rVV10 can give a metal moments that are too large, or that the real one lacks, and can choose the wrong order."], "caution": "The crystal's structure or ground state is in some doubt; see the notes after the results.", "structure": {"cell": {"a": 3.285, "c": 19.097}, "sites": [["Ta", "1a", 0, 0, 0], ["V", "1a", 0, 0, 0.3573], ["V", "1b", "1/3", "2/3", 0.6709], ["Se", "1b", "1/3", "2/3", 0.0903], ["Se", "1b", "1/3", "2/3", 0.9098], ["S", "1a", 0, 0, 0.5948], ["S", "1a", 0, 0, 0.7471], ["S", "1b", "1/3", "2/3", 0.2811], ["S", "1b", "1/3", "2/3", 0.4335]], "relaxed_in": "r²SCAN+rVV10", "starting_structure": "a calculated one from the Alexandria database"}, "values": {"filled_shells": {"Ta 5d": {"electrons_per_atom": 4.0, "centre_eV": null, "lower_mark_eV": null, "upper_mark_eV": -0.5}, "V 3d": {"electrons_per_atom": 3.7, "centre_eV": -2.71, "lower_mark_eV": -6.5, "upper_mark_eV": -0.9}, "Se 4p": {"electrons_per_atom": 4.3, "centre_eV": -3.07, "lower_mark_eV": -5.5, "upper_mark_eV": -1.0}, "S 3p": {"electrons_per_atom": 4.4, "centre_eV": -3.33, "lower_mark_eV": -5.3, "upper_mark_eV": -1.3}}, "states_at_the_fermi_level_per_eV_per_atom": 0.2, "mean_states_per_eV_per_atom_in_ranges_from_the_fermi_level": {"−1.5 to 0 eV": 0.58, "−0.3 to 0 eV": 0.19, "0 to 0.3 eV": 0.45, "0 to 1.5 eV": 0.48}, "shares_at_the_fermi_level_percent": {"Ta 5d": 43, "V 3d": 29, "Se 4p": 18, "S 3p": 4, "the rest": 6}, "states_at_the_fermi_level_per_eV_per_atom_of_its_element": {"Ta 5d": 0.77, "V 3d": 0.26, "Se 4p": 0.16, "S 3p": 0.018}}, "ground_state": {"method": "r²SCAN+rVV10", "program": "our DFT code", "energy_above_hull_meV_per_atom": 114, "magnetic_order": "ferrimagnetic", "kind_of_order_is_decided_in_this_method": false}, "notes_on_the_results": {"notes": ["Part of Ta 5d lies far down, among the s bands, which pull its lower mark down to −9.0 eV, and can pull its centre too, which comes out at −2.98 eV, so neither is given as a value.", "Within 1.5 eV of the Fermi level the density of states, per eV and atom and averaged over about 0.1 eV, is highest (1.18) at −1.45 eV. It stays above half of that from −1.68 to −0.88 eV, which reaches beyond those 1.5 eV. Within 1.5 eV of the Fermi level it is lowest (0.17) at the upper end of that range.", "The remaining notes are on the crystal's structure and ground state.", "The magnetic order is undecided, since the lowest states are too close to rank with confidence.", "Spin–orbit coupling takes the ground state's density of states at the Fermi level from 0.20 to 0.26 per eV per atom."]}, "run_times": {"this_property": ["Our DFT code, r²SCAN+rVV10 single point with density of states, 2 runs (9 atoms, 2,116-point k-mesh for the density of states, spin-polarised): 61 s (1,083 k-points) and 2.5 min (432 k-points) on 16 vCPUs."]}}